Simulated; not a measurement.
{"film": "amorphous Sn–Zn oxide (Sn:Zn = 1:1)", "defect": "one added H", "series": "Added H atoms in amorphous Sn–Zn oxide (Sn:Zn = 1:1), from site to site", "method": "Plane-wave PAW DFT in our DFT code, at the one k-point (¼, ¼, ¼) and at the film's own fixed lattice. r²SCAN found the structures, with the middle of a smooth cutoff at 330 eV in the searches and then at 540 eV. HSE06, DD-PBE0 and HISS are single points at those structures, at 510 eV. DD-PBE0 has 1/ε∞ = 0.263 of exact exchange, by the film's calculated ε∞, and HISS is a double range-separated hybrid. An even number of electrons was relaxed without spin, and then tested for a lower magnetic state in r²SCAN, but in the hybrids only at saddles with a narrow gap. \"HSE06, relaxed\" is no single point, but has each structure converged again in HSE06. At each charge DFT relaxed starting structures about the site, and for a full shell that stayed there a learned potential proposed more. The lowest form at the site was taken, which needn't be the lowest in the cell. Where hops were searched, it then settled, step by step, into any lower minimum that it reaches with its electrons kept, either over less than 0.2 eV or, if that minimum is no hop away, by a way no higher than its lowest hop. Values are for the settled form unless they say otherwise. H was searched throughout one sphere, of radius 3.5 Å about an O, so its forms lie at different places. At +1 it's a hydroxyl. At −1 it was searched as H⁻ on metal, and separately as a hydroxyl beside two electrons that metals trap within 4.2 Å of the H, and a level takes the lower of those in each method unless it says otherwise. That second search mostly began by drawing two metals together as the O between them made way, or by making room for a lone pair on any Sn, Sb or Ge. It had no learned potential, hops or settling, so how fast its form arises is unknown, and charge 0 wasn't started from it. A hop moves an O or H by over 1.5 Å to another site, or changes what an H is bonded to. It keeps any trapped electrons at every minimum and saddle on its way, and in r²SCAN has a barrier back of at least 0.15 eV. Its barrier is r²SCAN's highest saddle over the start, with no zero-point energy or correction for images. Where it has several, those within 0.1 eV of that one were tested too, and some lower ones, as where its prefactor is large. Its rate adds the waiting time over any of them that lengthens the wait by a quarter or more in some method. An untested one may still be the slowest. A rate is along that one way, and counts no time in any minimum but the start. A hop's end may fall further. A single hop may be undone, so these aren't the activation energies of diffusion. Climbing-image nudged elastic bands (NEBs) ran towards the likeliest neighbouring minima. A saddle was sought at each hump, and any that converged was relaxed down both sides, until saddles, or NEBs with no hump, joined the two ends, or a few rounds had run. The lowest hops found are given, with each sort of end in turn. Rates are from harmonic transition-state theory with quantum modes and no thermal expansion, times Skodje and Truhlar's tunnelling factor for a parabolic barrier. A prefactor is one saddle's rate divided by exp(−barrier/kT), so it includes the zero-point energy, which the barrier leaves out. Every method's rate has r²SCAN's prefactor, in which any other mode within 15 cm⁻¹ of zero counts as 15. The modes are the whole cell's, at the lower cutoff. Structures and charges are r²SCAN's. A metal counts as bonded to O and to H within 2.6 and 2.35 Å for Sn and 2.5 and 2.25 Å for Zn. A bond to O is broken or made if it passes that by 0.15 Å on both sides. Coordinates are in Å from the O, the vacant site, the H or the middle of two H.", "film's_making": "The film is modelled by 6 cubic and periodic cells of 155 atoms, with no surface and no hydrogen of their own. They're fully oxidised (Sn at +4, Zn at +2), so no cation dopes them, and they have no carriers. A learned potential cooled each from a melt, at 30 K/ps from 1,900 to 700 K, at no pressure. Its cations began mixed at random, and cells so small can't show whether they would separate. r²SCAN relaxed the cells to zero pressure, though a cube keeps a shear stress, mostly of 1 to 2 GPa, and aged them: it put a vacancy (neutral, and +2) or a proton at each O, or a hydride beside each metal atom, relaxed, undid that and relaxed again, and kept forms that were over 0.04 eV lower with no O–O or metal–metal bond. A wider search can still find lower ones. A sputtered or ALD film isn't made so, and its structure may differ.", "known_errors": "A random sample of defects was repeated, across some tens of amorphous oxides of In or Sn with various other cations. At the same structures, 55 r²SCAN barriers differed in VASP by 0.04 eV (root mean square; 5% of their mean). Against the RPA at the same structures, 227 barriers differed by 14% of their mean in r²SCAN, 8% in HSE06, 7% in DD-PBE0 and 18% in HISS (root mean squares). On average r²SCAN's were 7% lower, and HISS's 7% higher. The following tests are of the same methods in amorphous In–Ga–Zn oxides, and not in this film. At 34 sites r²SCAN's search was repeated with twice the effort and another seed. Of their 50 lowest barriers, 37 stayed within 0.05 eV. The rest moved by a median of 24%, and three several-fold, mostly as the defect began in another form. At the full cutoff and with opposite finite differences, 12 hops' r²SCAN prefactors moved by 0.08 of a decade (root mean square; 20%), but the harmonic approximation itself wasn't tested. Converged again in cells eight times as large, in r²SCAN at the lower cutoff, 61 barriers moved by 0.10 eV (root mean square; 12% of their mean), and most where the defect rearranges the film widely. Nine more had saddles whose filled level lay over r²SCAN's conduction edge or within 0.3 eV of it, and at least four of those ionised. Even with their electrons kept at the defect, the nine fell by 25% on average (17% in HSE06 at those structures), and two by over 75%. ", "lab_check": "Nothing that this method gives for defects in this film has been checked against measurements. Against six measured amorphous oxides with Sn or Mg, HSE06's gaps were on average 31% too narrow, and HISS's and DD-PBE0's 12 and 15% off (root mean squares). What follows is of the same method in oxides of In, Ga and Zn alone. We found no measurement of single hops in a film, or of H⁻'s, so only H⁺'s long-range diffusion was tested. For H⁺ in crystalline In₂O₃, HSE06's diffusivity at 450 °C was 6 times the measured one, within our bar of 30 times, but its activation energy was 44% (0.21 eV) too high, which misses our bar of 25%. In amorphous InGaZnO₄, HSE06's diffusivity (a geometric mean of eight cells) was off from four measured ones by a factor of 12 (from the logarithms' root mean square), within the bar of 30, being about 12 times too low at 100 °C and 19 times too high at 400. Its activation energy was 54% (0.44 eV) over the slope through those four, which misses the bar of 25%, and the other methods' were 46 to 68% over. The search was widened after the first comparison, in which HSE06 had a factor of 14 and 61%. The four are from one study, by way of a later paper's figure, of films rich in H whose ratio we took to be 1:1:1, and don't lie on one line: deuterium's slope up to 200 °C is 0.89 eV, and H's from 300 °C is 1.29. In crystalline ZnO, where we set no bar as measured slopes disagree, HSE06's diffusivity at 300 °C was about 85 times two measured ones, which traps may lower. Models of films' anneals and transistors' drift that were built on like calculations have missed their tests against measurements.", "cell": {"atoms": "Sn31 Zn31 O93", "side_Å": 12.42, "film's_density_g/cm³": 6.2}, "site": "cell 4, site 118, an O that was chosen at random, apart from its cell's others", "charges": [{"charge": "+1", "start": {"hydrogen_is": "a hydroxyl", "hydrogen": [{"nearest_O_Å": 0.983, "next_O_Å": 1.85, "between_those_O_Å": 2.82, "nearest_O's_metals": "Zn at 1.94 Å (4 O), Sn at 2.13 Å (6 O)", "Bader_charge_e": 0.61}]}, "search": "19 relaxations at neighbouring places, 63 NEBs and 65 saddles", "hops": [{"hop": "the proton moves to another O", "saddles_on_the_way": 3, "H_moves_Å": [2.45], "film's_change": {"furthest_move": "Zn by 1.01 Å", "move_over_0.5_Å": "5 Zn and 3 O", "bonds_broken": "1 Sn–O and 4 Zn–O", "bonds_made": "7 Zn–O"}, "saddle": {"its_unstable_mode_moves_most": "O", "hydrogen": [{"nearest_O_Å": 0.979, "next_O_Å": 2.17, "between_those_O_Å": 3.03, "nearest_O's_metals": "Zn at 2.05 Å (4 O), Sn at 2.17 Å (6 O), Zn at 2.36 Å (4 O)", "Bader_charge_e": 0.58}], "moving_O's_metals": "Zn at 1.86 Å (4 O), Sn at 2.02 Å (6 O)", "atoms_within_3.5_Å_of_the_moving_O_xyz": "O 0.00 0.00 0.00; Zn -0.40 -1.28 -1.28; Sn 1.32 0.16 1.51; H -1.41 -1.26 1.06; Zn 1.15 2.33 -0.58; O 2.80 0.44 0.08; O 1.20 2.25 1.36; O -2.28 -1.30 1.52; O 0.05 -0.32 3.05; O 1.84 -1.82 1.65; O -2.72 1.48 -0.06; O -2.57 -1.22 -1.45; O -0.59 -0.86 -3.16; Zn -1.88 0.25 2.79", "imaginary_wavenumber_cm⁻¹": 104}, "end": {"hydrogen_is": "a hydroxyl", "hydrogen": [{"nearest_O_Å": 0.968, "next_O_Å": 2.56, "between_those_O_Å": 3.06, "nearest_O's_metals": "Zn at 2.05 Å (5 O), Sn at 2.20 Å (6 O), Zn at 2.35 Å (4 O)", "Bader_charge_e": 0.56}]}, "end_over_the_start_eV": {"r²SCAN": 0.36, "HSE06": 0.49, "DD-PBE0": 0.51, "HISS": 0.72, "HSE06, relaxed": 0.48}, "barrier_eV": {"r²SCAN": 0.65, "HSE06": 0.69, "DD-PBE0": 0.69, "HISS": 0.79}, "barrier's_range_across_methods": {"eV": 0.14, "percent_of_their_mean": 20}, "zero-point_change_eV": -0.03, "rates": {"100 °C": {"prefactor_THz": 7.5, "log10_of_the_rate_per_second": {"r²SCAN": 4.1, "HSE06": 3.6, "DD-PBE0": 3.5, "HISS": 2.2}, "range_in_decades": 1.9, "H's_rate_over_D's": 1.0}, "250 °C": {"prefactor_THz": 7.0, "log10_of_the_rate_per_second": {"r²SCAN": 6.6, "HSE06": 6.2, "DD-PBE0": 6.2, "HISS": 5.2}, "range_in_decades": 1.3, "H's_rate_over_D's": 1.0}, "400 °C": {"prefactor_THz": 6.9, "log10_of_the_rate_per_second": {"r²SCAN": 7.9, "HSE06": 7.7, "DD-PBE0": 7.6, "HISS": 6.9}, "range_in_decades": 1.0, "H's_rate_over_D's": 1.0}}, "notes": ["At the saddle, relaxing in HSE06 led to another structure, with a move of 0.5 Å, so that has no value."]}, {"hop": "the proton moves to another O", "saddles_on_the_way": 3, "at_the_highest": "a rearrangement on the way", "H_moves_Å": [1.19], "film's_change": {"furthest_move": "Zn by 1.95 Å", "move_over_0.5_Å": "4 Zn, 7 O and 1 Sn", "bonds_broken": "1 Sn–O and 7 Zn–O", "bonds_made": "1 Sn–O and 11 Zn–O"}, "saddle": {"its_unstable_mode_moves_most": "O", "hydrogen": [{"nearest_O_Å": 1.035, "next_O_Å": 1.5, "between_those_O_Å": 2.5, "nearest_O's_metals": "Zn at 1.96 Å (4 O), Zn at 2.13 Å (6 O), Sn at 2.27 Å (6 O)", "Bader_charge_e": 0.63}], "moving_O's_metals": "Zn at 1.90 Å (4 O), Sn at 1.94 Å (5 O)", "atoms_within_3.5_Å_of_the_moving_O_xyz": "O 0.00 0.00 0.00; H -0.34 -0.66 -1.30; Zn -1.22 1.16 0.87; Sn 0.57 -1.74 0.64; O -0.26 -1.25 -2.15; Zn 1.69 2.06 0.45; O -0.07 2.71 0.78; O 2.13 -1.72 -0.76; O -1.21 1.62 -2.03; O 1.95 -1.22 1.96; O -0.77 -2.19 2.12; O -0.84 0.85 3.06; O -2.96 0.49 1.36; O 1.71 0.93 -2.72; Zn -0.32 0.48 -3.38; Sn 1.93 -1.10 -2.70", "imaginary_wavenumber_cm⁻¹": 72}, "end": {"hydrogen_is": "a hydroxyl", "hydrogen": [{"nearest_O_Å": 1.058, "next_O_Å": 1.41, "between_those_O_Å": 2.44, "nearest_O's_metals": "Zn at 1.96 Å (4 O), Sn at 1.97 Å (5 O)", "Bader_charge_e": 0.63}]}, "end_over_the_start_eV": {"r²SCAN": 0.62, "HSE06": 0.72, "DD-PBE0": 0.74, "HISS": 0.95, "HSE06, relaxed": 0.72}, "barrier_eV": {"r²SCAN": 1.04, "HSE06": 1.16, "DD-PBE0": 1.18, "HISS": 1.47, "HSE06, relaxed": 1.16}, "barrier's_range_across_methods": {"eV": 0.44, "percent_of_their_mean": 36}, "zero-point_change_eV": -0.1, "rates": {"100 °C": {"prefactor_THz": 47.0, "log10_of_the_rate_per_second": {"r²SCAN": -0.3, "HSE06": -1.9, "DD-PBE0": -2.3, "HISS": -6.2, "HSE06, relaxed": -2.0}, "range_in_decades": 5.9, "H's_rate_over_D's": 1.3}, "250 °C": {"prefactor_THz": 26.0, "log10_of_the_rate_per_second": {"r²SCAN": 3.4, "HSE06": 2.3, "DD-PBE0": 2.0, "HISS": -0.8, "HSE06, relaxed": 2.3}, "range_in_decades": 4.2, "H's_rate_over_D's": 1.2}, "400 °C": {"prefactor_THz": 19.0, "log10_of_the_rate_per_second": {"r²SCAN": 5.5, "HSE06": 4.6, "DD-PBE0": 4.4, "HISS": 2.2, "HSE06, relaxed": 4.6}, "range_in_decades": 3.3, "H's_rate_over_D's": 1.2}}}, {"hop": "the proton moves to another O", "saddles_on_the_way": 3, "H_moves_Å": [2.65], "film's_change": {"furthest_move": "O by 1.39 Å", "move_over_0.5_Å": "4 O and 1 Zn", "bonds_broken": "3 Zn–O", "bonds_made": "1 Sn–O and 6 Zn–O"}, "saddle": {"its_unstable_mode_moves_most": "H", "hydrogen": [{"nearest_O_Å": 1.185, "next_O_Å": 1.35, "between_those_O_Å": 2.53, "nearest_O's_metals": "Zn at 2.17 Å (4 O), Sn at 2.17 Å (6 O), Sn at 2.27 Å (6 O)", "Bader_charge_e": 0.61}], "atoms_within_3.5_Å_of_the_moving_H_xyz": "H 0.00 0.00 0.00; O -0.97 0.40 -0.55; O 1.02 -0.44 0.77; O -0.14 -2.18 -1.02; Zn 1.49 1.32 1.55; Zn 0.47 -2.41 0.88; Sn -1.84 1.79 0.87; Sn -2.09 -1.50 -1.09; Zn -0.50 1.28 -2.47; O -0.02 2.41 1.58; O 2.66 -0.42 -1.52; O -2.25 0.26 2.16; Sn 1.30 -1.71 -2.32; Sn 3.21 -0.53 0.38; O -2.14 -2.39 0.77; O 1.22 2.94 -1.03; O 0.84 0.13 -3.29", "imaginary_wavenumber_cm⁻¹": 990}, "end": {"hydrogen_is": "a hydroxyl", "hydrogen": [{"nearest_O_Å": 0.979, "next_O_Å": 2.12, "between_those_O_Å": 2.65, "nearest_O's_metals": "Sn at 2.18 Å (6 O), Zn at 2.20 Å (4 O), Sn at 2.35 Å (6 O)", "Bader_charge_e": 0.61}]}, "end_over_the_start_eV": {"r²SCAN": 0.75, "HSE06": 0.87, "DD-PBE0": 0.89, "HISS": 1.15, "HSE06, relaxed": 0.87}, "barrier_eV": {"r²SCAN": 1.05, "HSE06": 1.21, "DD-PBE0": 1.24, "HISS": 1.57, "HSE06, relaxed": 1.2}, "barrier's_range_across_methods": {"eV": 0.51, "percent_of_their_mean": 41}, "zero-point_change_eV": -0.19, "rates": {"100 °C": {"prefactor_THz": 18000.0, "log10_of_the_rate_per_second": {"r²SCAN": 2.1, "HSE06": -0.1, "DD-PBE0": -0.6, "HISS": -4.9, "HSE06, relaxed": 0.0}, "range_in_decades": 6.9, "H's_rate_over_D's": 4.7}, "250 °C": {"prefactor_THz": 3600.0, "log10_of_the_rate_per_second": {"r²SCAN": 5.4, "HSE06": 3.9, "DD-PBE0": 3.6, "HISS": 0.5, "HSE06, relaxed": 4.0}, "range_in_decades": 5.0, "H's_rate_over_D's": 3.0}, "400 °C": {"prefactor_THz": 1700.0, "log10_of_the_rate_per_second": {"r²SCAN": 7.3, "HSE06": 6.1, "DD-PBE0": 5.9, "HISS": 3.5, "HSE06, relaxed": 6.2}, "range_in_decades": 3.9, "H's_rate_over_D's": 2.3}}, "notes": ["Its prefactor is unusually large, as the modes are much softer at the saddle. The harmonic rate may be too high, or another of its saddles may limit it."]}]}, {"charge": "−1", "start": {"hydrogen_is": "H on metal", "hydrogen": [{"nearest_O_Å": 2.334, "its_metals": "Zn at 1.59 Å (3 O), Sn at 1.88 Å (5 O)", "Bader_charge_e": -0.43}]}, "search": "22 relaxations at neighbouring places, 15 NEBs and 18 saddles", "ionising": "It can give electrons to the conduction band, as it becomes a hydroxyl. In r²SCAN the lowest such way found has its top 1.05 eV over the start. That is only an upper bound, and has no rate, since the band lies well over its true edge at this k-point. That way is lower than any hop that was found at this charge, so in r²SCAN it would probably ionise first.", "hops": [{"hop": "H moves among the metals", "saddles_on_the_way": 2, "H_moves_Å": [3.99], "film's_change": {"furthest_move": "Zn by 1.40 Å", "move_over_0.5_Å": "4 Zn, 5 O and 2 Sn", "bonds_broken": "1 Sn–O and 3 Zn–O", "bonds_made": "2 Sn–O and 7 Zn–O"}, "saddle": {"its_unstable_mode_moves_most": "H", "hydrogen": [{"nearest_O_Å": 2.191, "its_metals": "Zn at 1.62 Å (3 O), Zn at 1.95 Å (4 O)", "Bader_charge_e": -0.37}], "atoms_within_3.5_Å_of_the_moving_H_xyz": "H 0.00 0.00 0.00; Zn -1.39 -0.84 -0.01; Zn 0.20 0.76 1.78; O 1.46 -0.09 -1.63; O -1.11 -0.83 2.01; Sn 0.96 -2.03 -1.42; O -2.59 0.56 -0.41; O 0.79 -2.59 0.53; O -0.04 2.61 -0.97; O 1.67 1.99 1.14; Sn 0.84 1.48 -2.66; O -1.97 -2.68 0.21; O 2.38 -0.35 2.34; Zn 2.54 -1.88 1.15; Sn -2.07 2.37 -1.25; O -1.24 1.29 -2.88; O -1.41 1.73 2.64", "imaginary_wavenumber_cm⁻¹": 160}, "end": {"hydrogen_is": "H on metal", "hydrogen": [{"nearest_O_Å": 2.268, "its_metals": "Zn at 1.62 Å (3 O), Zn at 1.67 Å (3 O)", "Bader_charge_e": -0.41}]}, "end_over_the_start_eV": {"r²SCAN": 0.85, "HSE06": 0.96, "DD-PBE0": 0.97, "HISS": 1.18, "HSE06, relaxed": 0.95}, "barrier_eV": {"r²SCAN": 1.3, "HSE06": 1.45, "DD-PBE0": 1.47, "HISS": 1.73, "HSE06, relaxed": 1.45}, "barrier's_range_across_methods": {"eV": 0.44, "percent_of_their_mean": 30}, "zero-point_change_eV": -0.12, "rates": {"100 °C": {"prefactor_THz": 560.0, "log10_of_the_rate_per_second": {"HSE06": -4.8, "DD-PBE0": -5.1, "HISS": -8.7, "HSE06, relaxed": -4.9}, "range_in_decades": 3.8, "H's_rate_over_D's": 1.5}, "250 °C": {"prefactor_THz": 310.0, "log10_of_the_rate_per_second": {"HSE06": 0.5, "DD-PBE0": 0.3, "HISS": -2.2, "HSE06, relaxed": 0.5}, "range_in_decades": 2.7, "H's_rate_over_D's": 1.3}, "400 °C": {"prefactor_THz": 230.0, "log10_of_the_rate_per_second": {"HSE06": 3.5, "DD-PBE0": 3.4, "HISS": 1.4, "HSE06, relaxed": 3.5}, "range_in_decades": 2.1, "H's_rate_over_D's": 1.2}}, "notes": ["At the saddle, in r²SCAN, the highest filled level lies over the conduction edge or within 0.3 eV of it, so in a larger cell the band may take its electrons."]}]}], "note_on_the_runs": "A run of rough relaxations has up to four, with the time of all and the steps of the longest.", "run_times": ["rough r²SCAN relaxations of a search, in our DFT code, 11 runs (156 atoms): 167 to 2,114 s each on 4 vCPUs (AMD EPYC, Intel Xeon).", "rough r²SCAN bands, with their saddles and descents, in our DFT code, 78 runs (156 atoms): 172 to 9,966 s each on 4 vCPUs (AMD EPYC, Intel Xeon).", "r²SCAN saddle search and single point, in our DFT code, 5 runs (156 atoms): 238 to 336 s each on 8 vCPUs (AMD EPYC, Intel Xeon).", "single points in HSE06, DD-PBE0, HISS, with the search for lower states, in our DFT code, 8 runs (156 atoms): 36 to 87 s each on one H100.", "HSE06 saddle search and single point, in our DFT code, 4 runs (156 atoms): 28 to 43 s each on one H100.", "r²SCAN relaxation and single point, in our DFT code, 4 runs (156 atoms): 135 to 548 s each on 8 vCPUs (AMD EPYC, Intel Xeon).", "HSE06 relaxation and single point, in our DFT code, 4 runs (156 atoms): 22 to 29 s each on one H100.", "the whole cell's rough r²SCAN force constants, by finite differences, in our DFT code, 6 runs (156 atoms): 160 to 190 s each on one H100."]}